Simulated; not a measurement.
{"formula": "Dy2OS2", "space_group": "P2_1/c", "property": "lattice thermal conductivity", "of": {"temperature_K": 300}, "method": {"name": "the phonons' Boltzmann equation with three-phonon, four-phonon and isotope scattering, and wave-like tunnelling between branches, on forces from r²SCAN", "program": "Our DFT code, phono3py 4.13 and FourPhonon 1.3, with our own scripts for the force constants", "known_error": "In our test of r²SCAN near 300 K on 44 crystals that are bonded in three dimensions, it lay typically 13% above single crystals' measured values and 50% above polycrystals', and one in ten was off by a factor of 2."}, "notes": ["The conductivity is a mean over directions, for the perfect lattice as it is at 0 K, whether or not that survives to this temperature.", "The force constants were fitted to the forces in 70 randomly displaced supercells, with Born charges found by perturbation theory in our DFT code with r²SCAN.", "The strongest bonds set the cubic forces' share, which says little of a loosely held atom.", "The carriers' medians are weighted by the heat that each mode carries, and that of the free path needn't be the product of the other two. These medians follow whichever modes still carry the heat, so more scattering can raise them.", "Branches are counted from the lowest at each wavevector.", "The phonons' mesh has 343 wavevectors, and a listed mode's share of the heat is that of all its equivalent wavevectors together. The modes nearest Γ also stand for the longer waves that the mesh misses, so their shares, and those of the lowest frequencies, depend on the mesh.", "Tunnelling between branches is in the conductivity, and is left out of the shares of the heat and of the medians.", "The 4f levels of Dy, which scatter phonons and hold heat in a real crystal, are left out.", "An element's sites are numbered in the order in which the structure lists them.", "Wavevectors q are in the reciprocal axes of the conventional cell.", "Our tests of these vibrations against measurement had no crystal with a partly filled 4f shell in the core.", "The remaining notes are on the crystal's structure and ground state.", "Dy is calculated as trivalent, with its 4f electrons held in the core, so their moment and levels are left out. Its PAW file is pslibrary's, regenerated with an added f projector that was set by agreement with VASP.", "The gap in r²SCAN is usually too narrow, but the 4f levels that are left out, above all Pr's and Tb's, can really lie inside a wide gap, and make the real one narrower still."], "structure": {"cell": {"a": 8.256, "b": 6.879, "c": 6.849, "beta": 99.44}, "sites": [["Dy", "4e", 0.0763, 0.1434, 0.3218], ["Dy", "4e", 0.3613, 0.5539, 0.2497], ["O", "4e", 0.1166, 0.0871, 0.6498], ["S", "4e", 0.1801, 0.6344, 0.5754], ["S", "4e", 0.4236, 0.2229, 0.4697]], "relaxed_in": "r²SCAN", "starting_structure": "a measured one from the Crystallography Open Database"}, "values": {"conductivity_W_per_m_K": 3.8, "conductivity_by_axis_W_per_m_K": {"a": 3.4, "b": 4.3, "c": 3.7}, "principal_conductivities_W_per_m_K": [3.2, 3.8, 4.3], "isotopically_pure_conductivity_W_per_m_K": 3.8, "conductivity_in_100_nm_grains_W_per_m_K": 2.5, "conductivity_by_axis_within_one_100_nm_grain_W_per_m_K": {"a": 2.2, "b": 2.8, "c": 2.5}, "frequency_below_which_heat_is_carried_in_100_nm_grains_cm-1": {"50%": 55, "90%": 160}, "percent_of_heat_by_the_lowest_three_branches_in_100_nm_grains": 58, "lattice_thermal_diffusivity_mm2_per_s": 2.0, "isochoric_heat_capacity_MJ_per_m3_K": 1.92, "heat_carriers": {"median_free_path_nm": 45, "median_speed_km_per_s": 2.3, "median_lifetime_ps": 17, "percent_of_heat_capacity_that_carries_half_the_heat": 0.74}, "frequency_below_which_heat_is_carried_cm-1": {"50%": 44, "90%": 129}, "percent_of_heat_by_frequency_cm-1": {"0 to 20": 8, "20 to 40": 35, "40 to 60": 27, "60 to 80": 8, "80 to 100": 6, "100 to 120": 5, "120 to 140": 3, "140 to 160": 2, "160 to 180": 1, "180 to 200": 1, "over 200": 5}, "percent_of_heat_by_branch": {"1": 24, "2": 24, "3": 23, "4": 2, "5": 2, "6": 1, "7 to 60": 22}, "modes_that_carry_the_most_heat": [{"branch": 3, "at": "q = (0, 1/7, 0)", "equivalent_wavevectors": 2, "frequency_cm-1": 33, "speed_km_per_s": 4.7, "lifetime_ps": 57, "percent_of_heat": 4.4}, {"branch": 3, "at": "q = (1/7, 0, 0)", "equivalent_wavevectors": 2, "frequency_cm-1": 27, "speed_km_per_s": 4.5, "lifetime_ps": 49, "percent_of_heat": 2.7}, {"branch": 3, "at": "q = (1/7, 1/7, 0)", "equivalent_wavevectors": 4, "frequency_cm-1": 44, "speed_km_per_s": 4.4, "lifetime_ps": 23, "percent_of_heat": 2.5}, {"branch": 3, "at": "q = (0, 1/7, 1/7)", "equivalent_wavevectors": 4, "frequency_cm-1": 48, "speed_km_per_s": 4.6, "lifetime_ps": 19, "percent_of_heat": 2.4}, {"branch": 3, "at": "q = (0, 0, 1/7)", "equivalent_wavevectors": 2, "frequency_cm-1": 33, "speed_km_per_s": 4.5, "lifetime_ps": 29, "percent_of_heat": 2.1}, {"branch": 1, "at": "q = (1/7, 0, 0)", "equivalent_wavevectors": 2, "frequency_cm-1": 14, "speed_km_per_s": 2.5, "lifetime_ps": 120, "percent_of_heat": 1.9}, {"branch": 2, "at": "q = (1/7, 1/7, 0)", "equivalent_wavevectors": 4, "frequency_cm-1": 24, "speed_km_per_s": 2.6, "lifetime_ps": 48, "percent_of_heat": 1.8}, {"branch": 1, "at": "q = (1/7, 1/7, 0)", "equivalent_wavevectors": 4, "frequency_cm-1": 22, "speed_km_per_s": 2.5, "lifetime_ps": 50, "percent_of_heat": 1.7}], "heat_capacity_weighted_anharmonic_linewidth_percent_of_frequency": 1.5, "cubic_forces_at_classical_thermal_displacements_percent_of_harmonic": 15, "four_phonon_percent_of_heat_carrying_phonons_scattering": 4, "tunnelling_percent_of_conductivity": 6}, "ground_state": {"method": "r²SCAN", "program": "our DFT code", "energy_above_hull_meV_per_atom": 9, "magnetic_order_without_4f_moments": "none"}, "notes_on_the_results": {"notes": ["The direction of the lowest principal value lies 27° from the normal to b and c.", "The conductivity would be 4% higher without four-phonon scattering, and unchanged in the relaxation-time approximation.", "Our own correction for the longest sound waves, which phono3py's mesh samples poorly, gives 15% of the conductivity.", "The grains' walls are taken to scatter every phonon. The conductivity in grains includes 0.23 W/(m K) of tunnelling, which was calculated again with the walls' scattering added to the modes' widths. The values by axis within one grain include tunnelling.", "Tunnelling isn't calculated again for the mean values without four-phonon scattering and with one isotope of each element, but is held at 0.22 W/(m K).", "By the fitted force constants, the lowest optical mode at Γ is 66 cm⁻¹, with 86% of its kinetic energy on Dy (81% on Dy1) and 13% on S (12% on S1); and the lowest mode of the waves that double the cell, at q = (1/2, 0, 0), is 48 cm⁻¹, moving the atoms mostly along c, with 84% of its kinetic energy on Dy (69% on Dy2 and 15% on Dy1) and 15% on S (12% on S2). A mode can be low because its atoms are heavy, so these shares needn't show which atom is held most loosely.", "A separate calculation of its harmonic spectrum, by frozen waves, found no imaginary mode at its own wavevectors."]}, "run_times": {"this_property": ["Drawing of randomly displaced supercells: 2 s on 4 vCPUs (AMD EPYC).", "Our DFT code, r²SCAN single point, 74 runs: from 9 s (60 atoms, 4 k-points) to 42 s (100 atoms, 2×2×2 k-mesh) on 16 vCPUs (AMD EPYC), summing to 19 min.", "Our DFT code, r²SCAN DFPT permittivity and Born charges with their ground state (20 atoms, 30 k-points, 288-point k-mesh for the field's response in a reduced basis): 7.2 min on 16 vCPUs (AMD EPYC).", "phono3py and FourPhonon, phonon Boltzmann transport with three-phonon scattering and randomly sampled four-phonon processes, after a fit of force constants to given forces (20 atoms, 343 three-phonon q-points): 5.1 min on 16 vCPUs (Intel Xeon).", "Together these used 8.5 vCPU-hours."]}}